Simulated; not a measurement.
{"formula": "YbHgSn", "space_group": "P6_3mc", "property": "Seebeck coefficient against doping and temperature", "of": {"carriers": "electrons"}, "method": {"name": "Boltzmann equation at a constant relaxation time, on HSE06's bands with spin–orbit coupling, as our own script fitted them to its levels and r²SCAN's", "program": "The DFT code and BoltzTraP2 26.3.1", "known_error": "In our tests on five undoped semimetals at 300 K, it had the wrong sign in two, and missed the measured coefficients by 8 to 79 μV/K, while it gave another, Fe₂VAl, a false gap of about 1 eV. In later tests with the DFT code on ScAs and WSi₂, whose bands overlap by over 1 eV, it had the right signs, and missed their small coefficients by up to 7 μV/K. Our only test on a doped crystal whose bands overlap by over 0.1 eV in r²SCAN was Cu₃SbSe₄, which is really a semiconductor, and there it missed measured coefficients by up to 370 μV/K."}, "notes": ["Each mass is that of one parabolic band with as many electrons and the same conductivity or Seebeck coefficient. Those are of the electrons alone, and count the undoped crystal's own among them.", "The values without an axis are for grains of all orientations side by side.", "While one sign of carrier conducts, the coefficient depends on how the relaxation time changes with energy, and not on its length. The second set of values has scattering in proportion to the density of states, which in doped crystals missed measurements by more, nearly always falling short, and sometimes had the wrong sign. Among undoped semimetals it had the measured sign in CoSi, NbP, NbAs, TaAs and ScAs, but on r²SCAN's bands not in Fe₂VAl.", "Doping only moves the Fermi level in the static crystal's bands, which is crude at 10²¹ per cm³. Phonon drag and polarons are left out, and whether the crystal can be so doped or so heated isn't calculated.", "The remaining notes are on the crystal's structure and ground state.", "r²SCAN binds trivalent Yb too weakly, by about 0.6 eV for each Yb atom beyond its usual error, and divalent YbCl₂ by 0.4, in our tests against measurement. It also puts Yb's filled 4f levels too high, which narrows the gap of a compound of divalent Yb or closes it."], "caution": "Some of these results are doubtful; see the notes after them.", "structure": {"cell": {"a": 4.826, "c": 7.649}, "sites": [["Yb", "2a", 0, 0, 0], ["Hg", "2b", "1/3", "2/3", 0.1843], ["Sn", "2b", "1/3", "2/3", 0.7825]], "relaxed_in": "r²SCAN", "starting_structure": "a calculated one from the Materials Project"}, "values": {"seebeck_coefficient_microvolt_per_K": null}, "ground_state": {"method": "r²SCAN", "program": "dft", "energy_above_hull_meV_per_atom": 0, "magnetic_order": "none"}, "notes_on_the_results": {"notes": ["The fit to HSE06's levels misses by more than our check allows. So the figures are only a guide, and aren't counted as this crystal's values.", "The bands are r²SCAN's, corrected by a fit to HSE06's own levels at 62 k-points. Near the edges the fit misses a point that is left out of it by about 54 meV, on average.", "The bands have an overlap of 0.64 eV, against an overlap of 0.51 eV in r²SCAN with spin–orbit coupling. A narrow gap or an overlap can change much with the method, and these results with it. HSE06 places f bands only roughly, so these results would be unreliable if the narrow f bands of Yb lay near a band edge, which this calculation doesn't tell.", "Within 0.3 eV of their bottom, the conduction bands have minima at M (3 valleys). Near the valence band's top the fit misses one of HSE06's own levels by 215 meV. Valleys with a barrier of under 15 meV between them count as one.", "BoltzTraP2 interpolated the bands from 636 k-points that symmetry leaves distinct, and misses further points in and around the overlap by about 4 meV.", "If the real crystal has a gap, even HSE06 may leave it too narrow or closed, since the structure was relaxed without one, which can move the bonds that set it.", "The undoped crystal's own electrons and holes change the coefficient by 10 μV/K or more up to 10²¹ per cm³ at 300 K, up to 10²¹ at 600 K and up to 10²¹ at 900 K, and the second set's often at heavier doping and lower temperature too. Those values hang on the overlap, and on giving electrons and holes the same relaxation time.", "The undoped values hang on the overlap, and the coefficient above all on the assumption that electrons and holes have the same relaxation time. At 300, 600 and 900 K the two sets disagree even in its sign, so the bands alone don't settle it.", "The highest power factor is sought among the dopings of 10¹⁷ to 10²¹ per cm³ that give the coefficient the carriers' own sign, and leave the Fermi level within 0.5 eV of the overlap. At 300, 600 and 900 K it is still rising at one of those limits. At 300, 600 and 900 K its coefficient is under 100 μV/K in size, so the carriers' own conduction of heat would leave a poor thermoelectric.", "The remaining notes are on the crystal's structure and ground state.", "Learned potentials relaxed some other structures of this formula and put them higher, and DFT didn't calculate them, so one may still be lower.", "Spin–orbit coupling takes the ground state's density of states at the Fermi level from 0.23 to 0.44 per eV per atom."]}, "run_times": {"this_property": ["r²SCAN+SOC single point with band energies, 13 runs (6 atoms, 486 k-points): from 16 s (bands at 8 k-points) to 36 s (bands at 82 k-points) on 16 vCPUs (AMD EPYC), summing to 6.2 min.", "Gaussian-process model of a hybrid's correction to the bands, 5 runs: 2 to 9 s each on 4 vCPUs (AMD EPYC), summing to 25 s.", "HSE06+SOC single point with band energies, 5 runs (6 atoms, 48 k-points, light settings): from 5.8 min (bands at 9 k-points) to 8.5 min (bands at 12 k-points) on 16 vCPUs (AMD EPYC), summing to 34 min.", "BoltzTraP2, band interpolation and Boltzmann transport (6 atoms, 28 bands, 636 irreducible k-points): 61 s on 4 vCPUs (AMD EPYC).", "BoltzTraP2, band interpolation and search for valleys (6 atoms, 28 bands, 636 irreducible k-points): 39 s on 4 vCPUs (AMD EPYC).", "Together these used 11 vCPU-hours."]}}